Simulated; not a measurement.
{"material": "Si₀.₉₃₇₅Sn₀.₀₆₂₅/Si₀.₅Ge₀.₅ on Si₀.₅Ge₀.₅(110)", "family": "junctions of silicon, germanium and tin", "design": {"substrate": "Si0.5Ge0.5", "face": "110", "first": "Si0.9375Sn0.0625", "second": "Si0.5Ge0.5"}, "junction": "Si₀.₉₃₇₅Sn₀.₀₆₂₅/Si₀.₅Ge₀.₅ on Si₀.₅Ge₀.₅(110)", "substrate": "Si0.5Ge0.5", "face": "110", "method": "VASP. Each layer is strained to the substrate's lattice and relaxed in r²SCAN+rVV10. Its band edges are HSE06's, plus the shift that spin–orbit coupling gives the valence edge in r²SCAN. A superlattice of the two, relaxed in r²SCAN, lines them up. An alloy's conduction edge is the centre of its lowest unfolded valley. Its valence edge comes from the centre of its cell's three top levels, split again by the standard three-band formula, with its parents' calculated splitting under this strain and the cell's own strength of spin–orbit coupling.", "check_against_measurements": {"summary": "Against 19 measured junctions on (001), the barrier for holes missed by 0.10 eV on average, which passed narrowly. Most were measured by only one laboratory each, 17 have pure silicon as one side, and only three differ in tin, by up to 10%. The four barriers for electrons all join silicon to alloys with at most 35% germanium, so those in germanium-rich or tin alloys are unchecked, as are junctions of germanium with its tin alloys, the (110) face and the gaps.", "properties": {"barrier for holes": {"bar": "met", "least_change_taken_as_resolved": "0.2 eV"}, "barrier for electrons": {"bar": "missed, with only four measured junctions against the six needed, though those were 0.05 eV off on average", "least_change_taken_as_resolved": "0.2 eV"}}}, "limits": "The atoms are at rest and the interfaces abrupt. Each layer is taken as coherent and uniform, whether or not it could be grown so. This method's gaps are mostly too small, by up to about 0.3 eV in cubic III–V compounds, 0.5 in cubic II–VI ones and 0.9 in ZnO, so it can close a narrow gap that is really open. Against the centre of the top levels in cells of 256 atoms, in r²SCAN without spin–orbit coupling, an alloy's valence edge was mostly within 0.04 eV, but up to 0.12 too low in alloys of very unlike anions, whose highest, partly localised level lay up to 0.18 above it. The small cell also mixes the valleys, so the conduction edge can lie 0.3 eV above the cell's lowest level, and is then uncertain by about 0.1.", "definition": "A barrier is the step in energy that a carrier meets in passing from the first layer into the second, as the mean of the superlattice's two interfaces. For electrons it is the second layer's conduction edge less the first's, and for holes the first layer's valence edge less the second's.", "barriers_eV": {"HSE06": {"electrons": 0.22, "holes": -0.153}, "HSE06 with spin–orbit coupling": {"electrons": 0.22, "holes": -0.19}}, "alignment_as_calculated": "of type II, with electrons in the first layer and holes in the second, whose edges lie 0.77 eV apart, though its smaller barrier is near enough to zero for the method's error to change the type", "first_layer": {"material": "Si0.9375Sn0.0625", "cell": "one special quasirandom structure of 32 atoms", "unstrained_a_by_Vegards_law_A": 5.5, "mean_strain_in_plane_percent": 0.75, "strain_along_growth_axis_percent": -0.4, "mean_tensile_stress_in_plane_GPa": 1.6, "mean_bond_lengths_A": {"Si–Si": 2.371, "Si–Sn": 2.533}, "band_gap_eV": {"HSE06": 0.984, "HSE06 with spin–orbit coupling": 0.962}, "HSE06_valleys_above_conduction_edge_eV": {"Δ": [0.0, 0.0, 0.0], "X": [0.14, 0.11, 0.06], "L": [0.79, 0.81, 0.94, 0.92], "Γ": [1.91]}, "splitting_of_top_two_valence_bands_from_its_parents_under_this_strain_eV": 0.074, "small_cells_own_highest_level_above_the_valence_edge_eV": 0.031, "structure_before_relaxing": {"cell_A": [[7.836, 0.0, 0.0], [0.0, 11.082, 0.0], [0.0, 0.0, 7.744]], "symbols": ["Si", "Si", "Si", "Si", "Si", "Si", "Si", "Si", "Si", "Si", "Si", "Si", "Si", "Sn", "Si", "Si", "Si", "Si", "Si", "Si", "Si", "Si", "Si", "Si", "Si", "Si", "Si", "Si", "Si", "Si", "Si", "Sn"], "positions_A": [[0.0, 0.0, 0.968], [0.0, 1.385, 2.904], [1.959, 2.77, 2.904], [1.959, 4.156, 0.968], [0.0, 0.0, 4.84], [0.0, 1.385, 6.776], [1.959, 2.77, 6.776], [1.959, 4.156, 4.84], [0.0, 5.541, 0.968], [0.0, 6.926, 2.904], [1.959, 8.312, 2.904], [1.959, 9.697, 0.968], [0.0, 5.541, 4.84], [0.0, 6.926, 6.776], [1.959, 8.312, 6.776], [1.959, 9.697, 4.84], [3.918, 0.0, 0.968], [3.918, 1.385, 2.904], [5.877, 2.77, 2.904], [5.877, 4.156, 0.968], [3.918, 0.0, 4.84], [3.918, 1.385, 6.776], [5.877, 2.77, 6.776], [5.877, 4.156, 4.84], [3.918, 5.541, 0.968], [3.918, 6.926, 2.904], [5.877, 8.312, 2.904], [5.877, 9.697, 0.968], [3.918, 5.541, 4.84], [3.918, 6.926, 6.776], [5.877, 8.312, 6.776], [5.877, 9.697, 4.84]]}, "structure_after_relaxing": {"cell_A": [[7.836, 0.0, 0.0], [0.0, 11.082, 0.0], [0.0, 0.0, 7.747]], "symbols": ["Si", "Si", "Si", "Si", "Si", "Si", "Si", "Si", "Si", "Si", "Si", "Si", "Si", "Sn", "Si", "Si", "Si", "Si", "Si", "Si", "Si", "Si", "Si", "Si", "Si", "Si", "Si", "Si", "Si", "Si", "Si", "Sn"], "positions_A": [[0.002, -0.006, 0.97], [0.02, 1.414, 2.888], [1.978, 2.767, 2.885], [1.975, 4.132, 0.986], [0.117, 0.094, 4.843], [0.02, 1.416, 6.798], [1.959, 2.792, 6.798], [1.975, 4.133, 4.822], [0.015, 5.41, 1.076], [0.021, 6.89, 2.881], [1.964, 8.307, 2.9], [1.979, 9.73, 0.986], [-0.001, 5.439, 4.728], [0.019, 6.911, 6.792], [2.073, 8.414, 6.777], [1.983, 9.737, 4.82], [3.916, 0.022, 0.993], [3.9, 1.42, 2.888], [5.859, 2.741, 2.905], [5.857, 4.128, 0.986], [3.807, 0.124, 4.826], [3.9, 1.419, 6.8], [5.878, 2.766, 6.777], [5.859, 4.132, 4.822], [3.895, 5.511, 0.971], [3.902, 6.901, 2.886], [5.88, 8.2, 2.794], [5.856, 9.72, 0.997], [3.917, 5.538, 4.839], [3.89, 6.907, 6.799], [5.752, 8.308, 6.9], [5.863, 9.728, 4.822]]}}, "second_layer": {"material": "Si0.5Ge0.5", "cell": "one special quasirandom structure of 32 atoms", "unstrained_a_by_Vegards_law_A": 5.541, "mean_strain_in_plane_percent": 0.0, "strain_along_growth_axis_percent": -0.19, "mean_tensile_stress_in_plane_GPa": 0.3, "mean_bond_lengths_A": {"Ge–Ge": 2.439, "Si–Ge": 2.397, "Si–Si": 2.359}, "band_gap_eV": {"HSE06": 1.05, "HSE06 with spin–orbit coupling": 0.991}, "HSE06_valleys_above_conduction_edge_eV": {"Δ": [0.02, 0.02, 0.0], "X": [0.17, 0.17, 0.13], "L": [0.42, 0.42, 0.44, 0.44], "Γ": [1.46]}, "splitting_of_top_two_valence_bands_from_its_parents_under_this_strain_eV": 0.0, "small_cells_own_highest_level_above_the_valence_edge_eV": 0.014, "structure_before_relaxing": {"cell_A": [[7.836, 0.0, 0.0], [0.0, 11.082, 0.0], [0.0, 0.0, 7.836]], "symbols": ["Ge", "Si", "Ge", "Ge", "Ge", "Si", "Si", "Si", "Ge", "Ge", "Si", "Ge", "Ge", "Ge", "Ge", "Si", "Si", "Si", "Si", "Ge", "Si", "Si", "Ge", "Si", "Si", "Ge", "Ge", "Ge", "Si", "Ge", "Si", "Si"], "positions_A": [[0.0, 0.0, 0.98], [0.0, 1.385, 2.939], [1.959, 2.77, 2.939], [1.959, 4.156, 0.98], [0.0, 0.0, 4.898], [0.0, 1.385, 6.857], [1.959, 2.77, 6.857], [1.959, 4.156, 4.898], [0.0, 5.541, 0.98], [0.0, 6.926, 2.939], [1.959, 8.312, 2.939], [1.959, 9.697, 0.98], [0.0, 5.541, 4.898], [0.0, 6.926, 6.857], [1.959, 8.312, 6.857], [1.959, 9.697, 4.898], [3.918, 0.0, 0.98], [3.918, 1.385, 2.939], [5.877, 2.77, 2.939], [5.877, 4.156, 0.98], [3.918, 0.0, 4.898], [3.918, 1.385, 6.857], [5.877, 2.77, 6.857], [5.877, 4.156, 4.898], [3.918, 5.541, 0.98], [3.918, 6.926, 2.939], [5.877, 8.312, 2.939], [5.877, 9.697, 0.98], [3.918, 5.541, 4.898], [3.918, 6.926, 6.857], [5.877, 8.312, 6.857], [5.877, 9.697, 4.898]]}, "structure_after_relaxing": {"cell_A": [[7.836, 0.0, 0.0], [0.0, 11.082, 0.0], [0.0, 0.0, 7.821]], "symbols": ["Ge", "Si", "Ge", "Ge", "Ge", "Si", "Si", "Si", "Ge", "Ge", "Si", "Ge", "Ge", "Ge", "Ge", "Si", "Si", "Si", "Si", "Ge", "Si", "Si", "Ge", "Si", "Si", "Ge", "Ge", "Ge", "Si", "Ge", "Si", "Si"], "positions_A": [[0.0, 0.056, 0.978], [-0.028, 1.412, 2.95], [1.974, 2.743, 2.963], [1.99, 4.135, 0.947], [-0.0, -0.003, 4.888], [0.028, 1.412, 6.826], [1.974, 2.744, 6.813], [1.989, 4.134, 4.916], [-0.0, 5.544, 0.978], [0.031, 6.956, 2.951], [1.977, 8.337, 2.963], [1.99, 9.72, 1.009], [0.0, 5.485, 4.888], [-0.031, 6.956, 6.825], [1.976, 8.337, 6.814], [1.989, 9.718, 4.86], [3.918, 0.052, 0.978], [3.946, 1.359, 2.947], [5.862, 2.744, 2.964], [5.846, 4.135, 1.008], [3.918, -0.002, 4.888], [3.89, 1.359, 6.829], [5.862, 2.743, 6.813], [5.847, 4.134, 4.86], [3.918, 5.541, 0.978], [3.887, 6.897, 2.948], [5.86, 8.337, 2.963], [5.846, 9.72, 0.946], [3.918, 5.487, 4.888], [3.949, 6.897, 6.828], [5.859, 8.337, 6.813], [5.847, 9.718, 4.916]]}}, "superlattice_before_relaxing": {"cell_A": [[7.836, 0.0, 0.0], [0.0, 11.082, 0.0], [0.0, 0.0, 31.136]], "symbols": ["Si", "Si", "Si", "Si", "Si", "Si", "Si", "Si", "Si", "Si", "Si", "Si", "Si", "Sn", "Si", "Si", "Si", "Si", "Si", "Si", "Si", "Si", "Si", "Si", "Si", "Si", "Si", "Si", "Si", "Si", "Si", "Sn", "Si", "Si", "Si", "Si", "Si", "Si", "Si", "Si", "Si", "Si", "Si", "Si", "Si", "Sn", "Si", "Si", "Si", "Si", "Si", "Si", "Si", "Si", "Si", "Si", "Si", "Si", "Si", "Si", "Si", "Si", "Si", "Sn", "Ge", "Si", "Ge", "Ge", "Ge", "Si", "Si", "Si", "Ge", "Ge", "Si", "Ge", "Ge", "Ge", "Ge", "Si", "Si", "Si", "Si", "Ge", "Si", "Si", "Ge", "Si", "Si", "Ge", "Ge", "Ge", "Si", "Ge", "Si", "Si", "Ge", "Si", "Ge", "Ge", "Ge", "Si", "Si", "Si", "Ge", "Ge", "Si", "Ge", "Ge", "Ge", "Ge", "Si", "Si", "Si", "Si", "Ge", "Si", "Si", "Ge", "Si", "Si", "Ge", "Ge", "Ge", "Si", "Ge", "Si", "Si"], "positions_A": [[0.002, 11.076, 0.97], [0.02, 1.414, 2.888], [1.978, 2.767, 2.885], [1.975, 4.132, 0.986], [0.117, 0.094, 4.843], [0.02, 1.416, 6.798], [1.959, 2.792, 6.798], [1.975, 4.133, 4.822], [0.015, 5.41, 1.076], [0.021, 6.89, 2.881], [1.964, 8.307, 2.9], [1.979, 9.73, 0.986], [7.835, 5.439, 4.728], [0.019, 6.911, 6.792], [2.073, 8.414, 6.777], [1.983, 9.737, 4.82], [3.916, 0.022, 0.993], [3.9, 1.42, 2.888], [5.859, 2.741, 2.905], [5.857, 4.128, 0.986], [3.807, 0.124, 4.826], [3.9, 1.419, 6.8], [5.878, 2.766, 6.777], [5.859, 4.132, 4.822], [3.895, 5.511, 0.971], [3.902, 6.901, 2.886], [5.88, 8.2, 2.794], [5.856, 9.72, 0.997], [3.917, 5.538, 4.839], [3.89, 6.907, 6.799], [5.752, 8.308, 6.9], [5.863, 9.728, 4.822], [0.002, 11.076, 8.717], [0.02, 1.414, 10.635], [1.978, 2.767, 10.632], [1.975, 4.132, 8.733], [0.117, 0.094, 12.59], [0.02, 1.416, 14.545], [1.959, 2.792, 14.545], [1.975, 4.133, 12.569], [0.015, 5.41, 8.823], [0.021, 6.89, 10.628], [1.964, 8.307, 10.647], [1.979, 9.73, 8.733], [7.835, 5.439, 12.475], [0.019, 6.911, 14.539], [2.073, 8.414, 14.524], [1.983, 9.737, 12.567], [3.916, 0.022, 8.74], [3.9, 1.42, 10.635], [5.859, 2.741, 10.652], [5.857, 4.128, 8.733], [3.807, 0.124, 12.573], [3.9, 1.419, 14.547], [5.878, 2.766, 14.524], [5.859, 4.132, 12.569], [3.895, 5.511, 8.718], [3.902, 6.901, 10.633], [5.88, 8.2, 10.541], [5.856, 9.72, 8.744], [3.917, 5.538, 12.586], [3.89, 6.907, 14.546], [5.752, 8.308, 14.647], [5.863, 9.728, 12.569], [0.0, 0.056, 16.472], [7.808, 1.412, 18.444], [1.974, 2.743, 18.457], [1.99, 4.135, 16.441], [0.0, 11.079, 20.382], [0.028, 1.412, 22.32], [1.974, 2.744, 22.307], [1.989, 4.134, 20.41], [7.836, 5.544, 16.472], [0.031, 6.956, 18.445], [1.977, 8.337, 18.458], [1.99, 9.72, 16.503], [0.0, 5.485, 20.382], [7.805, 6.956, 22.319], [1.976, 8.337, 22.308], [1.989, 9.718, 20.354], [3.918, 0.052, 16.472], [3.946, 1.359, 18.442], [5.862, 2.744, 18.458], [5.846, 4.135, 16.502], [3.918, 11.08, 20.382], [3.89, 1.359, 22.323], [5.862, 2.743, 22.307], [5.847, 4.134, 20.355], [3.918, 5.541, 16.472], [3.887, 6.897, 18.443], [5.86, 8.337, 18.457], [5.846, 9.72, 16.441], [3.918, 5.487, 20.382], [3.949, 6.897, 22.322], [5.859, 8.337, 22.307], [5.847, 9.718, 20.41], [0.0, 0.056, 24.293], [7.808, 1.412, 26.265], [1.974, 2.743, 26.278], [1.99, 4.135, 24.262], [0.0, 11.079, 28.203], [0.028, 1.412, 30.141], [1.974, 2.744, 30.128], [1.989, 4.134, 28.231], [7.836, 5.544, 24.293], [0.031, 6.956, 26.266], [1.977, 8.337, 26.278], [1.99, 9.72, 24.324], [0.0, 5.485, 28.203], [7.805, 6.956, 30.14], [1.976, 8.337, 30.129], [1.989, 9.718, 28.175], [3.918, 0.052, 24.293], [3.946, 1.359, 26.262], [5.862, 2.744, 26.279], [5.846, 4.135, 24.323], [3.918, 11.08, 28.203], [3.89, 1.359, 30.144], [5.862, 2.743, 30.128], [5.847, 4.134, 28.176], [3.918, 5.541, 24.293], [3.887, 6.897, 26.264], [5.86, 8.337, 26.278], [5.846, 9.72, 24.262], [3.918, 5.487, 28.203], [3.949, 6.897, 30.143], [5.859, 8.337, 30.128], [5.847, 9.718, 28.231]]}, "superlattice_after_relaxing": {"cell_A": [[7.836, 0.0, 0.0], [0.0, 11.082, 0.0], [0.0, 0.0, 31.136]], "symbols": ["Si", "Si", "Si", "Si", "Si", "Si", "Si", "Si", "Si", "Si", "Si", "Si", "Si", "Sn", "Si", "Si", "Si", "Si", "Si", "Si", "Si", "Si", "Si", "Si", "Si", "Si", "Si", "Si", "Si", "Si", "Si", "Sn", "Si", "Si", "Si", "Si", "Si", "Si", "Si", "Si", "Si", "Si", "Si", "Si", "Si", "Sn", "Si", "Si", "Si", "Si", "Si", "Si", "Si", "Si", "Si", "Si", "Si", "Si", "Si", "Si", "Si", "Si", "Si", "Sn", "Ge", "Si", "Ge", "Ge", "Ge", "Si", "Si", "Si", "Ge", "Ge", "Si", "Ge", "Ge", "Ge", "Ge", "Si", "Si", "Si", "Si", "Ge", "Si", "Si", "Ge", "Si", "Si", "Ge", "Ge", "Ge", "Si", "Ge", "Si", "Si", "Ge", "Si", "Ge", "Ge", "Ge", "Si", "Si", "Si", "Ge", "Ge", "Si", "Ge", "Ge", "Ge", "Ge", "Si", "Si", "Si", "Si", "Ge", "Si", "Si", "Ge", "Si", "Si", "Ge", "Ge", "Ge", "Si", "Ge", "Si", "Si"], "positions_A": [[0.004, 11.072, 0.996], [0.025, 1.425, 2.889], [1.969, 2.794, 2.846], [1.96, 4.154, 0.931], [0.122, 0.099, 4.833], [0.021, 1.422, 6.781], [1.961, 2.798, 6.772], [1.981, 4.137, 4.798], [0.011, 5.505, 0.954], [0.028, 6.893, 2.84], [1.963, 8.306, 2.909], [1.96, 9.714, 1.008], [7.836, 5.434, 4.684], [0.019, 6.922, 6.746], [2.079, 8.422, 6.761], [1.991, 9.749, 4.811], [3.919, -0.025, 0.973], [3.899, 1.434, 2.837], [5.871, 2.752, 2.898], [5.88, 4.165, 1.005], [3.807, 0.147, 4.789], [3.902, 1.426, 6.775], [5.88, 2.772, 6.763], [5.858, 4.134, 4.813], [3.911, 5.497, 0.99], [3.899, 6.901, 2.883], [5.882, 8.191, 2.747], [5.88, 9.696, 0.935], [3.919, 5.543, 4.831], [3.894, 6.916, 6.783], [5.751, 8.322, 6.861], [5.859, 9.74, 4.77], [0.004, 11.083, 8.693], [0.02, 1.417, 10.607], [1.976, 2.774, 10.601], [1.975, 4.142, 8.704], [0.12, 0.095, 12.559], [0.024, 1.456, 14.476], [1.964, 2.808, 14.489], [1.977, 4.152, 12.528], [0.016, 5.424, 8.786], [0.02, 6.901, 10.597], [1.964, 8.314, 10.62], [1.98, 9.738, 8.713], [7.834, 5.451, 12.445], [0.021, 6.931, 14.508], [2.084, 8.412, 14.482], [1.987, 9.743, 12.537], [3.917, 0.029, 8.715], [3.902, 1.429, 10.611], [5.862, 2.749, 10.624], [5.86, 4.138, 8.71], [3.807, 0.127, 12.549], [3.894, 1.437, 14.512], [5.871, 2.767, 14.461], [5.857, 4.148, 12.53], [3.898, 5.519, 8.698], [3.904, 6.915, 10.606], [5.881, 8.214, 10.519], [5.858, 9.729, 8.715], [3.917, 5.546, 12.549], [3.886, 6.901, 14.513], [5.741, 8.295, 14.639], [5.862, 9.731, 12.564], [-0.001, 0.059, 16.443], [7.803, 1.399, 18.44], [1.981, 2.714, 18.498], [2.005, 4.108, 16.498], [-0.004, 11.075, 20.392], [0.028, 1.405, 22.337], [1.973, 2.738, 22.332], [1.984, 4.128, 20.434], [7.841, 5.451, 16.596], [0.025, 6.958, 18.488], [1.978, 8.341, 18.447], [2.011, 9.736, 16.48], [-0.001, 5.489, 20.424], [7.804, 6.948, 22.364], [1.972, 8.33, 22.324], [1.984, 9.708, 20.362], [3.912, 0.104, 16.49], [3.947, 1.347, 18.489], [5.85, 2.733, 18.461], [5.821, 4.1, 16.478], [3.917, 11.061, 20.416], [3.887, 1.353, 22.346], [5.861, 2.737, 22.32], [5.849, 4.13, 20.361], [3.9, 5.55, 16.452], [3.889, 6.895, 18.442], [5.855, 8.345, 18.505], [5.818, 9.75, 16.509], [3.916, 5.481, 20.388], [3.947, 6.888, 22.337], [5.859, 8.327, 22.346], [5.848, 9.71, 20.459], [-0.001, 0.05, 24.316], [7.809, 1.407, 26.292], [1.976, 2.736, 26.309], [1.99, 4.124, 24.291], [-0.001, 11.077, 28.234], [0.025, 1.371, 30.209], [1.969, 2.728, 30.185], [1.988, 4.112, 28.272], [7.837, 5.533, 24.33], [0.033, 6.947, 26.299], [1.978, 8.331, 26.307], [1.99, 9.714, 24.345], [0.001, 5.471, 28.232], [7.803, 6.932, 30.177], [1.967, 8.338, 30.173], [1.988, 9.713, 28.208], [3.917, 0.047, 24.316], [3.945, 1.351, 26.285], [5.86, 2.735, 26.307], [5.845, 4.125, 24.346], [3.919, 11.078, 28.226], [3.896, 1.343, 30.176], [5.87, 2.742, 30.192], [5.849, 4.114, 28.214], [3.916, 5.531, 24.312], [3.886, 6.882, 26.29], [5.859, 8.326, 26.301], [5.843, 9.714, 24.292], [3.918, 5.476, 28.24], [3.952, 6.901, 30.177], [5.87, 8.347, 30.146], [5.848, 9.713, 28.244]]}, "run_times": ["r²SCAN+rVV10 relaxation of a strained layer in VASP, 2 runs (32 atoms): 837 to 866 s each on 16 vCPUs (AMD EPYC).", "r²SCAN and HSE06 levels of a strained layer in VASP, 2 runs (32 atoms): 439 to 1,594 s each on 16 vCPUs (AMD EPYC, Intel Xeon).", "r²SCAN levels of a strained layer, without and with spin–orbit coupling, in VASP, 2 runs (32 atoms): 418 to 522 s each on 16 vCPUs (AMD EPYC, Intel Xeon).", "r²SCAN relaxation of the superlattice in VASP (128 atoms): 1,354 s on 60 vCPUs (AMD EPYC)."]}